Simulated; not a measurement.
{"formula": "CaMg30NbO32", "space_group": "P4/mmm", "property": "effective masses", "method": {"name": "r²SCAN without spin–orbit coupling or phonons, as the bare bands' conductivity masses, averaged over each edge's carriers at 300 K", "program": "The DFT code and BoltzTraP2 26.3.1", "known_error": "We have no test on magnets or on bands as narrow as its holes', whose masses depend strongly on the functional, and whose real carriers often hop as small polarons."}, "notes": ["A carrier's mass is the harmonic mean over directions.", "The distance to the next band is the least at one k-point, among the states within 0.1 eV of the edge.", "The moments are held in their order, which a real crystal may have lost at 300 K. Another order, even of nearly the same energy, can halve or double a heavy mass.", "Values are capped at 50 mₑ. A heavier mass is only rough, and the interpolation's noise can make it far too light.", "The calculated cell is nearly 64 copies of a smaller one. That folds the bands, so the next band can be the same one, brought from another wavevector.", "The remaining notes are on the crystal's structure and ground state.", "r²SCAN can choose the wrong magnetic order, or give one to a crystal that really has none."], "caution": "The crystal's structure or ground state is in some doubt; see the notes after the results.", "structure": {"cell": {"a": 8.481, "c": 8.527}, "sites": [["Ca", "1a", 0, 0, 0], ["Mg", "1c", 0.5, 0.5, 0], ["Mg", "1d", 0.5, 0.5, 0.5], ["Mg", "2e", 0, 0.5, 0.5], ["Mg", "2f", 0, 0.5, 0], ["Mg", "4j", 0.2531, 0.2531, 0], ["Mg", "4k", 0.2521, 0.2521, 0.5], ["Mg", "8s", 0.2548, 0, 0.2506], ["Mg", "8t", 0.2505, 0.5, 0.2502], ["Nb", "1b", 0, 0, 0.5], ["O", "2g", 0, 0, 0.2494], ["O", "2h", 0.5, 0.5, 0.2502], ["O", "4i", 0, 0.5, 0.2507], ["O", "4l", 0.2638, 0, 0], ["O", "4m", 0.2632, 0, 0.5], ["O", "4n", 0.2526, 0.5, 0], ["O", "4o", 0.252, 0.5, 0.5], ["O", "8r", 0.2498, 0.2498, 0.2502]], "relaxed_in": "r²SCAN", "starting_structure": "a calculated one from the Materials Project"}, "values": {"electron_mass_mₑ": 0.37, "electron_masses_by_direction_mₑ": {"in the ab plane": 0.37, "along c": 0.38}, "electron_density_of_states_mass_mₑ": 0.37, "effective_density_of_conduction_states_at_300_K_per_cm3": 5.6e+18, "distance_to_the_next_conduction_band_of_its_spin_eV": 0.6, "hole_mass_mₑ": "over 50", "hole_masses_by_direction_mₑ": {"in the ab plane": "over 50", "along c": "over 50"}, "hole_density_of_states_mass_mₑ": 21, "effective_density_of_valence_states_at_300_K_per_cm3": 2.4e+21, "distance_to_the_next_valence_band_of_its_spin_eV": 0.0}, "ground_state": {"method": "r²SCAN", "program": "dft", "energy_above_hull_meV_per_atom": 69, "magnetic_order": "antiferromagnetic"}, "notes_on_the_results": {"notes": ["Holes: 150 mₑ in the ab plane and 9200 along c, with a harmonic mean of 220. Their density-of-states mass, with all bands and valleys, is 20.8 mₑ. Two bands of one spin meet at the edge, to within 5 meV.", "The remaining notes are on the crystal's structure and ground state.", "The spins lie 8.5 Å or more apart and hardly couple, so they would be paramagnetic at all but the lowest temperatures.", "Without a U, the gap in r²SCAN of a compound with moments on an open d shell can be several times too narrow."]}, "run_times": {"this_property": ["r²SCAN single point with band energies, 7 runs (128 atoms, 75 k-points, spin-polarised): from 57 s (bands at 5 k-points) to 51 min (bands at 320 k-points) on 16 vCPUs, summing to 86 min.", "BoltzTraP2, band interpolation and Boltzmann transport (128 atoms, 10 bands, 99 irreducible k-points): 7 s on 4 vCPUs (Intel Xeon).", "Together these used 23 vCPU-hours."]}}